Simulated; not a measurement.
{"formula": "Ba3Sc2O5S", "space_group": "P4/mmm", "property": "barrier to an ion's migration", "of": {"ion": "O", "charge": -2, "mechanism": "vacancy", "path": "the easiest"}, "method": {"name": "r²SCAN in a supercell, on paths from nudged elastic bands in the learned potential PET-MAD", "program": "The DFT code, with UPET 0.3.1 and ASE 3.30 for the paths", "known_error": "For doubly charged ions in crystals without moments we have compared only four barriers with measurements, which plain r²SCAN missed by 0.1 to 0.3 eV, three of them too low."}, "notes": ["The barrier is the least energy, above the lowest form of one isolated vacancy, at which the hops that were found join into an endless path. The energy to make the vacancy, its binding to other defects, and zero-point motion are left out.", "The supercell has 88 atoms and repeats every 11.7 Å, with the crystal's lattice held. The vacancy is made by removing O²⁻, against a uniform background charge, so no polaron goes with it.", "The potential's own figures come from structures that the learned potential PET-MAD relaxed and DFT didn't. The potential was trained on r²SCAN, and has no notion of charge.", "An element's sites are numbered in the order in which the structure lists them.", "The search follows a limited number of forms and hops, and can miss a lower path.", "Fixed settings of the search for hops, unless a run says otherwise: BFGS relaxes the defect's forms to 0.015 eV/Å or for 150 steps, whichever comes first. Each hop is first relaxed halfway along, in up to 5 of the roomiest ways past the atoms in between. Only hops that may bear on a barrier, and a few more, get a band, by one of those ways. Another way gets one only if its middle lies below that band's top, so a lower way can be missed. A band starts with 5 to 9 images between its ends, and has springs of 1 eV/Å² and the improved tangent. FIRE moves it to 0.3 eV/Å or for 25 steps, and then, with its top image climbing and looser limits for the others, to 0.04 eV/Å or for 80 steps. A band that passes a resting place is split there. A top image that hasn't settled is then moved on its own, by BFGS. A hop is given up if its ends relax to other places, if over 0.12 eV/Å is left on its top image, or if an atom jumps over 2.2 Å between images. In a larger cell BFGS relaxes each form and saddle to 0.01 eV/Å or for 110 steps, with a saddle kept from moving along its unstable mode, or along its band if none is found. It counts as lost there if its fastest atom's distance to one of its 4 nearest neighbours changes by over 0.3 Å. Any band still running 120 minutes into the search is stopped, and so is any relaxation at 180 minutes.", "Fixed settings of the denser bands in PET-MAD: up to 12 hops that still have no saddle, and may decide the easiest path or the barrier that was asked for, get such bands from two starts, and keep the lower. Those have 7 to 35 images between their ends, whatever number the run has set, and springs of 5 eV/Å². FIRE moves them whole for up to 250 steps, and only then do their top images climb, by BFGS. They are given up 220 minutes into the search, and in this potential the search's other two limits on time are 180 minutes longer than usual.", "Fixed settings of DFT's correction of a hop: it takes up to 10 quasi-Newton steps, which start from the potential's force constants and move no atom over 0.2 Å. They end once the next is predicted to change the energy by under 0.02 eV, or 0.06 after the last that is allowed, and that change is added. A saddle whose first forces reach 0.15 eV/Å (rms) is also tested by a step off it, if any step is left.", "The remaining notes are on the crystal's structure and ground state.", "The gap in r²SCAN is typically 20 to 30% too narrow, by our tests."], "caution": "Some of these results are doubtful; see the notes after them.", "structure": {"cell": {"a": 4.145, "c": 11.433}, "sites": [["Ba", "1a", 0, 0, 0], ["Ba", "2g", 0, 0, 0.3479], ["Sc", "2h", 0.5, 0.5, 0.1733], ["O", "1c", 0.5, 0.5, 0], ["O", "4i", 0, 0.5, 0.1979], ["S", "1d", 0.5, 0.5, 0.5]], "relaxed_in": "r²SCAN", "starting_structure": "a calculated one, made by putting other elements into a structure from the Materials Project or the Crystallography Open Database and relaxing it with the learned potential PET-OMat"}, "values": {"barrier_eV": 0.68, "path_crosses_the_crystal": "in the ab plane", "hops_calculated_in_DFT": [{"between": "O2 and O2", "length_Å": 2.93, "direction": "along ⟨110⟩", "saddle_above_the_lowest_form_eV": 0.68}], "energy_above_the_lowest_form_eV": {"O2": 0.0, "O1": 0.64}, "neighbours_of_the_moving_ion": {"at_the_limiting_saddle": "1 Sc at 1.91 Å and 2 Ba at 2.43 to 2.62 Å", "nearest_other_atom_there": "O at 2.92 Å", "nearest_Sc_there_had_they_not_moved": "1.61 Å", "nearest_Sc_when_it_is_on_its_lattice_site": "2 at 2.09 Å"}, "by_the_learned_potential_alone": {"barrier_without_size_correction_eV": 0.83, "energies_along_the_limiting_hop_without_size_correction_eV": [0.0, 0.22, 0.64, 0.83, 0.62, 0.19, 0.0], "limiting_hop_bows_by_Å": 0.1}}, "ground_state": {"method": "r²SCAN", "program": "dft", "energy_above_hull_meV_per_atom": 0, "magnetic_order": "none"}, "notes_on_the_results": {"notes": ["As the potential relaxes it in this supercell, without DFT, the vacancy is lowest at O2. It is 0.34 eV higher at O1.", "The barrier isn't corrected for the strain between the defect and its periodic copies, which is often worth 0.1 eV. The potential's correction, from a cell of 176 atoms (14.1 Å), wasn't applied, since the potential misses r²SCAN's energy for a form or saddle here by over 0.2 eV. With the larger cell's energies, the potential's own barrier would go from 0.83 to 0.73 eV. No elastic band was run there, and its forms and saddles were only relaxed again, so one of them may have turned into another. By a sum over point charges, the charge's interaction with its copies makes the barrier too high by about 0.4 eV divided by the static permittivity, which wasn't calculated.", "On the potential's vacancy and saddle, r²SCAN found forces of 0.08 eV/Å (rms). Relaxing them in r²SCAN moved atoms by up to 0.10 Å. That took 2 steps for the vacancy and 1 step for the saddle.", "Of 5 candidate hops, the potential has a finished band for each. With no correction for the cell's size, it has the limiting hop's top at 0.83 eV. The lowest hops that this calculation left to the potential are one from O2 to O1, of 3.07 Å in the ac plane, with its top at 1.57 eV; one from O1 to O1, of 4.15 Å along a, at 3.60 eV; one from O2 to O2, of 4.15 Å along a, at 3.94 eV.", "No barrier is given for all three directions, since O's sites don't join up in all three directions by hops of up to 6.3 Å, the longest that the search follows.", "In the supercell the potential has 0.83 eV for the saddle that limits its own easiest path, and on the same structures, with no atom moved, a second potential, PET-OMat, has 0.86 eV."]}, "run_times": {"this_property": ["The learned potential PET-MAD, relaxations and nudged elastic bands for a vacancy's hops, then single points of the smaller cell in PET-OMat (87 atoms, at least 5 paths, minima and saddles relaxed again with 175 atoms): 43 min on 16 vCPUs (AMD EPYC).", "The learned potential PET-MAD, finite-difference Hessian to precondition DFT's steps, 3 runs (87 atoms): 2.0 to 2.3 min each on 4 vCPUs (AMD EPYC), summing to 6.6 min.", "r²SCAN single point, 13 runs (87 atoms, 1 k-point, charged cell): 28 to 53 s each on 4 vCPUs (AMD EPYC), summing to 7.9 min.", "Together these used 12 vCPU-hours."]}}